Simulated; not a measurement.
{"title": "Diffusion of Be through NbC, by Nb vacancies", "series": ["Be in conducting carbides, on a metal's site", "Guests in NbC, on the Nb site"], "method": "Plane-wave PAW DFT in our DFT code, in a neutral periodic cell of the ideal crystal, of fixed size, at 0 K, with no zero-point energy or spin–orbit coupling. The learned potential PET-OMat-S 1.0 proposed starting structures, and gives none of the values. r²SCAN relaxed them with quicker settings: a 2×2×2 k-mesh, a smearing of 0.2 eV, coarser grids, larger cores for a host's late metals, and plane waves that fade out around 390 eV. r²SCAN's energies are single points at those structures, on a 5×5×5 mesh (interpolated from a coarser one) with that cutoff at 390 eV and a search for lower electronic and magnetic states, and are extrapolated from a smearing of 0.1 eV to none. PBEsol, RPBE and optB86b-vdW gave single points on the coarse mesh, with spin only where r²SCAN has moments and with those structures stretched to each one's own lattice, and take r²SCAN's correction for the mesh.", "search": "The potential found 24 forms and tried 116 paths between them. r²SCAN then made 18 relaxations, screened the saddles that could matter by single points, and made 8 climbing-image elastic bands, from bent starts. No saddle's vibrations were calculated. The search allows one vacancy, within 5.8 Å of the guest, and at most one host atom on a wrong site, so it leaves out clusters of vacancies. This is diffusion through the perfect lattice, while in a real film grain boundaries are often much faster.", "definitions": "The migration barrier is the highest saddle of the lowest path found on which the guest can travel without end, over the defect's lowest form. The pair has to travel as a whole, so the vacancy must also get round the guest, or leave it and come back. A binding energy is positive where the two attract. The activation energies are the highest saddle over the lone guest on its site, with and without the cost of making the vacancy, and hold at low temperature while few guests are paired. But where a vacancy costs less than the binding energy, most guests on these sites are paired in equilibrium, so the one with equilibrium vacancies counts from the pair, and equals the migration barrier. Clusters aren't allowed for. A guest that prefers another sort of site has to pay that difference too. A removed host atom goes to a reservoir at either of two limits. Each is where the host meets that pure element (body-centred cubic Nb; diamond) or, if that comes first, where the other element's vacancies cost nothing. Each method has its own limits, which are named as in r²SCAN. These are outer bounds, which ignore antisites, the host's other compounds and any that the guest would form. A relaxation volume is by how much the defect would swell a free crystal, and directions are on the conventional cell's three axes.", "known_errors": "Against measurements, the main method's activation energies with equilibrium vacancies, taken at a pure element's chemical potential or midway between the two and not at these records' narrower limits, were 51% off on average (2.25 eV, and at worst 101% too high, for Mo in MoSi₂) for 10 cases in TiC, ZrC, NbC, NiAl, MoSi₂, TiSi₂, CoSi₂ and TiN, and 9 were too high. That misses our mark for the values. The other functionals erred alike. The cell's size and the search's limits explain a part. The rest, which wasn't tested, is probably that real samples are off stoichiometry, and diffuse by clusters of defects or along boundaries. So diffusion in a real film may be many decades faster. The barrier wasn't checked apart from the other terms. In tests, a final mesh 1.6 times as dense moved 9 barriers by 0.01 eV on average (0.4% of their size, and 0.03 eV at most), and 21 vacancies' formation energies by 0.03 eV on average (1.4% of their size, and 0.13 eV at most). Cells of twice the size moved 14 barriers by 0.09 eV on average (3.0% of their size, and 0.39 eV at most), and 12 vacancies' formation energies by 0.07 eV on average (2.3% of their size, and 0.29 eV at most). VASP in our DFT code's place moved 7 barriers by 0.01 eV on average (0.3% of their size, and 0.02 eV at most), and 4 vacancies' formation energies by 0.01 eV on average (0.3% of their size, and 0.02 eV at most). The search can miss a lower path or form. Of 53 routes that a test searched again, twice as hard and with other potentials, 4 ended with a saddle or a resting form over 0.1 eV lower, and 2 with one that much higher, by up to 23% of the barrier. Binding energies are less sure in proportion. The denser mesh moved 7 of them by 0.03 eV on average (9% of their size, and 0.06 eV at most), and the larger cells moved 10 by 0.04 eV (10%, and 0.14 eV at most).", "host": {"name": "NbC", "structure": "rock salt", "space_group": "Fm-3m (225)", "r²SCAN lattice constants, Å": [4.482, 4.482, 4.482], "r²SCAN bulk modulus, GPa": 311, "supercell": "128 sites, at least 12.68 Å from their images", "formation energy, eV per atom": {"r²SCAN": -0.69, "PBEsol": -0.63, "RPBE": -0.61, "optB86b-vdW": -0.65}, "r²SCAN mean Bader charges, e": {"Nb": 1.85, "C": -1.85}, "r²SCAN chemical potentials, in eV from the pure elements'": {"Nb-rich (where C vacancies cost nothing)": {"Nb": -1.32, "C": -0.06}, "C-rich": {"Nb": -1.38, "C": 0.0}}}, "values": {"migration barrier, eV": {"r²SCAN": 3.24, "PBEsol": 3.07, "RPBE": 2.94, "optB86b-vdW": 3.16}, "vacancy's formation energy, eV": {"against pure Nb": {"r²SCAN": 4.43, "PBEsol": 4.94, "RPBE": 4.22, "optB86b-vdW": 4.68}, "Nb-rich (where C vacancies cost nothing)": {"r²SCAN": 3.11, "optB86b-vdW": 3.5}, "C-rich": {"r²SCAN": 3.04, "optB86b-vdW": 3.38}}, "activation energy with equilibrium vacancies, eV": {"Nb-rich (where C vacancies cost nothing)": {"r²SCAN": 6.49, "optB86b-vdW": 6.81}, "C-rich": {"r²SCAN": 6.42, "optB86b-vdW": 6.69}}, "binding energy of the lowest pair, eV": {"r²SCAN": -0.14, "PBEsol": -0.15, "RPBE": -0.16, "optB86b-vdW": -0.15}, "activation energy at a fixed concentration of vacancies, eV": {"r²SCAN": 3.38, "PBEsol": 3.22, "RPBE": 3.1, "optB86b-vdW": 3.31}, "r²SCAN binding energy of a pair 5.49 Å apart, partly with the quicker settings, eV": -0.14, "the path's highest hop that moves the guest": {"in which": "an atom of C moves 2.0 Å and the guest moves 1.15 Å", "its top over the lowest pair, eV": {"r²SCAN": 2.09, "PBEsol": 1.86, "RPBE": 1.8, "optB86b-vdW": 1.89}}, "directions": "That barrier is for travel in all three dimensions.", "agreement": "r²SCAN, PBEsol, RPBE and optB86b-vdW put the migration barrier from 2.94 to 3.24 eV, a spread of 9% of r²SCAN's value."}, "rates": {"about": "Each is log₁₀ of a rate in s⁻¹, as ν exp(−E/kT) with that functional's energy. ν is 3.4 THz, the frequency in a sine-shaped well of the limiting hop's r²SCAN height, length and mass. That leaves out the entropy and the number of equivalent hops, which can add two or more decades, and an error of 0.1 eV is 0.75 decades at 400 °C.", "one pair's passages over the highest saddle": {"100 °C": {"r²SCAN": -31.2, "PBEsol": -29.0, "RPBE": -27.2, "optB86b-vdW": -30.1}, "400 °C": {"r²SCAN": -11.7, "PBEsol": -10.5, "RPBE": -9.5, "optB86b-vdW": -11.1}, "800 °C": {"r²SCAN": -2.7, "PBEsol": -1.9, "RPBE": -1.3, "optB86b-vdW": -2.3}}}, "the lowest form, in r²SCAN": {"form": "The guest is on a site of Nb, 0.63 Å from its centre. Empty site: Nb (4.2 Å from the guest).", "guest's nearest atoms' distances, Å": {"C": [1.87, 1.87, 1.89]}, "guest's Bader charge, e": 1.7, "guest's Bader volume, Å³": 2.0, "guest's moment, μB": 0.0, "relaxation volume, Å³": -5.5, "atoms around the guest (x y z from it, Å)": "C -0.27 -1.81 0.38; C -0.27 0.38 -1.81; C 1.81 0.38 0.38; C -2.51 0.40 0.40; Nb -0.26 -1.86 -1.86; Nb 2.01 -1.77 0.39; Nb 2.01 0.39 -1.77; C -0.28 0.40 2.69; C -0.28 2.69 0.40; Nb -2.52 -1.78 0.40; Nb -2.52 0.40 -1.78; Nb -0.29 -1.78 2.65; Nb -0.29 2.65 -1.78; Nb 1.96 0.41 2.57; Nb 1.96 2.57 0.41; C 1.97 -1.84 -1.84"}, "the highest saddle, in r²SCAN": {"on a hop in which": "an atom of Nb moves 3.3 Å", "guest's nearest atoms' distances, Å": {"C": [1.8, 1.82, 1.88, 1.89]}, "guest's Bader charge, e": 1.67, "guest's Bader volume, Å³": 1.6, "guest's moment, μB": 0.0, "relaxation volume, Å³": -2.0, "atoms around the guest (x y z from it, Å)": "C 1.39 -0.55 -1.01; C -1.68 -0.50 -0.49; C 0.39 -0.43 1.79; C 0.37 1.81 -0.39; Nb -1.84 1.77 -0.49; Nb -0.13 -1.58 -2.08; Nb -1.85 -0.44 1.81; Nb 0.39 1.84 1.83; C 2.60 -0.42 -0.40; C 0.32 -2.77 -0.40; C -1.85 1.80 1.82; Nb 2.62 1.91 -0.44; Nb 0.40 -2.71 1.82; Nb 0.36 1.91 -2.65; Nb 2.65 -0.46 1.95; Nb -1.92 -2.75 -0.36"}, "path": {"about": "Energies here are r²SCAN's with the quicker settings, over form A, which is the lowest with the final ones. These hops can be repeated without end, and each round advances the guest by 1.58 Å along [1 1 0] on average.", "forms": {"A": {"energy, eV": 0.0, "form": "The guest is on a site of Nb, 0.63 Å from its centre. Empty site: Nb (4.2 Å from the guest)."}, "B": {"energy, eV": 0.04, "form": "The guest lies off the sites, 1.0 Å from the nearest. Empty sites: Nb (1.0 Å from the guest), Nb (2.2 Å from the guest)."}, "C": {"energy, eV": 0.68, "form": "The guest is on a site of Nb, 0.67 Å from its centre. Empty or shared sites: C (2.7 Å from the guest), Nb (3.2 Å from the guest). An atom of C (1.8 Å from the guest) lies off the sites, 1.48 Å from an atom of C."}, "D": {"energy, eV": 0.69, "form": "The guest is on a site of Nb, 0.64 Å from its centre. Empty or shared sites: C (2.7 Å from the guest), Nb (3.7 Å from the guest). An atom of C (1.9 Å from the guest) lies off the sites, 1.44 Å from an atom of C."}}, "hops": [{"from": "B", "to": "C", "in which": "an atom of C moves 2.0 Å and the guest moves 1.15 Å", "top, eV": 2.08}, {"from": "C", "to": "D", "in which": "an atom of Nb moves 3.3 Å", "top, eV": 3.14}, {"from": "D", "to": "C", "in which": "an atom of C moves 1.51 Å", "top, eV": 1.29}, {"from": "C", "to": "B", "in which": "an atom of C moves 2.0 Å and the guest moves 1.15 Å", "top, eV": 2.08}, {"from": "B", "to": "B", "in which": "the guest moves 1.17 Å", "top, eV": 0.12}]}, "notes_on_the_results": {"doubts": ["In PBEsol and RPBE, unlike r²SCAN, this ideal crystal would gain by forming vacancies or its elements at any chemical potentials, so they have no values at the limits. In PBEsol that may come only from a slight distortion of the perfect supercell."]}, "run_times": ["r²SCAN relaxation of the perfect supercell, in our DFT code (128 atoms): 99 s on 16 vCPUs (AMD EPYC).", "r²SCAN single points at the full cutoff, on the fine mesh with a search for lower electronic states, and on the coarse mesh, in our DFT code, 2 runs (127 to 128 atoms): 658 to 736 s each on 16 vCPUs (AMD EPYC).", "single points in PBEsol, RPBE, optB86b-vdW, in our DFT code, 2 runs (127 to 128 atoms): 96 s each on 8 vCPUs (AMD EPYC).", "relaxations of a reference crystal or molecule in each functional, in our DFT code, 8 runs (1 to 8 atoms): 4 to 12 s each on 8 vCPUs (AMD EPYC).", "a search for forms and paths with the learned potential PET-OMat-S 1.0, which only proposes structures (127 atoms): 1,369 s on 8 vCPUs (AMD EPYC).", "a stretch of the search for the lowest path, which is many r²SCAN relaxations and elastic bands, in our DFT code (127 atoms): 269 s on one H100.", "r²SCAN single points at the full cutoff, on the fine mesh with a search for lower electronic states, and on the coarse mesh, in our DFT code, 6 runs (127 to 128 atoms): 25 to 30 s each on one H100.", "single points in PBEsol, RPBE, optB86b-vdW, in our DFT code, 2 runs (127 to 128 atoms): 10 to 25 s each on one H100.", "a search for single sites' forms with the learned potential PET-OMat-S 1.0, which only proposes structures, 2 runs (127 to 128 atoms): 133 to 439 s each on 4 vCPUs (AMD EPYC, Intel Xeon).", "r²SCAN relaxations of one site, in our DFT code, 2 runs (127 to 128 atoms): 296 to 807 s each on 8 vCPUs (AMD EPYC, AMD EPYC 9755)."]}